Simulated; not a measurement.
{"formula": "Y8CP3Se4", "space_group": "R-3m", "property": "orbital make-up of the electronic states", "method": {"name": "r²SCAN, with Löwdin's projections of the states", "program": "our DFT code", "known_error": "In our tests on 61 crystals, our DFT code and VASP agreed within 0.05 eV on a centre and 1 point on a share nine times in ten, but another choice of orbitals often changes a share by 10 to 60% of itself, and typically moves a centre by 0.1 eV, or by 0.3 for an early metal's d and 0.7 for a metal's p."}, "notes": ["Our DFT code projects the states on free atoms' orbitals, made orthogonal by Löwdin's method, and our own script averages over energy, so counts and shares are approximate.", "A shell's centre is the mean energy of the middle 80% of its filled states, over all its element's atoms, and its marks are the means around their 10% and 90% points. Its count includes its share of the bonds, so a formally empty shell has one too.", "Energies are from the Fermi level, and states are counted down to −17 eV. A shell may have gaps between its marks, so its centre is a mean and needn't be a level. Weight in a distant band can pull a mark far out, and the centre too.", "Densities of states are of both spins, and are converged to about 5%, except beside narrow peaks and in dips. Those at the Fermi level are averaged over about 0.1 eV, so beside a steep edge they take in its tail.", "The rest of the states lies in shells that aren't named, such as most elements' outer s, or in no orbital, as between the atoms. Most metals' empty p shells aren't projected on, so their neighbours' counts and shares take in part of that weight.", "The d shell of Y is wide enough to take in part of the neighbours' states, so its weight in the filled states and at the Fermi level can be too high.", "These states are calculated without spin–orbit coupling, which would split Se 4p."], "values": {"filled_shells": {"Y 4d": {"electrons_per_atom": 2.0, "centre_eV": null, "lower_mark_eV": null, "upper_mark_eV": -0.7}, "C 2p": {"electrons_per_atom": 3.4, "centre_eV": -2.2, "lower_mark_eV": -3.0, "upper_mark_eV": -1.9}, "P 3p": {"electrons_per_atom": 4.0, "centre_eV": -3.3, "lower_mark_eV": -4.6, "upper_mark_eV": -2.5}, "Se 4p": {"electrons_per_atom": 4.7, "centre_eV": -4.5, "lower_mark_eV": -5.6, "upper_mark_eV": -3.0}}, "states_at_the_fermi_level_per_eV_per_atom": 0.31, "mean_states_per_eV_per_atom_in_ranges_from_the_fermi_level": {"−1.5 to 0 eV": 0.13, "−0.3 to 0 eV": 0.26, "0 to 0.3 eV": 0.31, "0 to 1.5 eV": 0.39}, "shares_at_the_fermi_level_percent": {"Y 4d": 83, "Se 4p": 6, "P 3p": 5, "C 2p": 2, "the rest": 5}, "states_at_the_fermi_level_per_eV_per_atom_of_its_element": {"Y 4d": 0.5, "C 2p": 0.076, "P 3p": 0.075, "Se 4p": 0.074}}, "structure": {"cell": {"a": 7.946, "c": 19.908}, "sites": [["Y", "6c", 0, 0, 0.2566], ["Y", "18h", 0.1568, 0.8432, 0.0728], ["C", "3a", 0, 0, 0], ["P", "9e", 0.5, 0, 0], ["Se", "3b", 0, 0, 0.5], ["Se", "9d", 0.5, 0, 0.5]], "relaxed_in": "r²SCAN", "starting_structure": "a calculated one from the Alexandria database"}, "ground_state": {"method": "r²SCAN", "program": "our DFT code", "energy_above_hull_meV_per_atom": 10, "magnetic_order": "none"}, "notes_on_the_results": {"notes": ["Part of Y 4d lies far down, among the s bands, which pull its lower mark down to −9.9 eV, and can pull its centre too, which comes out at −3.72 eV, so neither is given as a value.", "Within 1.5 eV of the Fermi level the density of states, per eV and atom and averaged over about 0.1 eV, is highest (0.59) at the upper end of that range. Unaveraged, it is under 0.002, as in a gap or a very light band, from about −1.52 to −1.32 eV."]}, "run_times": {"this_property": ["Our DFT code, r²SCAN single point with density of states (16 atoms, 6×6×6 k-mesh, 10×10×10 k-mesh for the density of states): 35 s on 16 vCPUs (AMD EPYC)."]}}